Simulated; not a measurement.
{"formula": "YRh4O8", "space_group": "R-3m", "property": "optical response and colour of a metal", "method": {"name": "r²SCAN", "program": "dft", "known_error": "In our tests on 21 metals, its reflectance near 633 nm missed the measured one by 4 percentage points in the median, but by 19 to 28 in copper, TiN and AuAl₂, and in an earlier test by 38 in VN."}, "notes": ["The spectrum is that of independent particles, without local fields or spin–orbit coupling. The free electrons' damping isn't calculated, but taken as 0.1 eV. The transitions between bands are smeared by 0.1 eV, and their lifetimes, which would smooth peaks and dips, are left out.", "A reflectance is a flat surface's at normal incidence, and the colour is that of its mirror reflection in daylight. They and ε are means over polarisations. The film is free-standing and has that mean ε, and the sunlight is AM1.5G. The sphere is far smaller than the wavelength, and a value for a range is a mean over photon energy.", "These are the figures of the magnetic order that is given, and can change much with that order. The plasma energy and colour can be far off if the moments are false.", "The remaining notes are on the crystal's structure and ground state.", "Without a U, r²SCAN can turn an insulating oxide or halide with moments into a metal.", "r²SCAN can give a metal moments that are too large, or that the real one lacks, and can choose the wrong order."], "caution": "Some of these results are doubtful; see the notes after them.", "structure": {"cell": {"a": 6.14, "c": 15.187}, "sites": [["Y", "3a", 0, 0, 0], ["Rh", "3b", 0, 0, 0.5], ["Rh", "9d", 0.5, 0, 0.5], ["O", "6c", 0, 0, 0.2264], ["O", "18h", 0.1656, 0.8344, 0.0984]], "relaxed_in": "r²SCAN", "starting_structure": "a calculated one from the Alexandria database"}, "values": {"unscreened_plasma_energy_of_free_electrons_eV": null, "polarisation_of_plasmon_and_onset": "none, as they are those of the mean ε", "lowest_plasmon_eV": null, "interband_onset_eV": null, "reflectance_percent": {"450 nm": 28, "550 nm": 25, "633 nm": 21, "650 nm": 21}, "permittivity_at_633_nm": {"ε1": 7.3, "ε2": 0.36}, "interband_ε2": {"0.5 eV": 7.6, "0.75 eV": 2.8, "1 eV": 1.4, "1.25 eV": 1.2, "1.5 eV": 0.8, "2 eV": 0.39, "3 eV": 5.7, "5 eV": 4.3}, "colour_CIELAB": {"L*": 56, "a*": -3, "b*": -5, "C*": 6}, "sunlight_absorbed_by_an_opaque_piece_percent": 78, "daylight_through_a_10_nm_film_percent": 76, "width_of_hyperbolic_range_eV": 0.0, "absorption_of_a_small_sphere_in_water_um2_per_um3": {"400 to 700 nm": 4.6, "700 to 1350 nm": 1.9}, "mean_interband_ε2_from_800_to_2500_nm": 2.2}, "ground_state": {"method": "r²SCAN", "program": "dft", "energy_above_hull_meV_per_atom": 100, "magnetic_order": "ferromagnetic", "kind_of_order_is_decided_in_this_method": false}, "notes_on_the_results": {"notes": ["In this method it is a semimetal, whose few free carriers depend on how the Fermi level is smeared. Their plasma energy comes out about 0.4 eV (0.5 across c and 0.1 along c), which is too rough to count as a value, and the plasmon gets none either.", "Up to 8 eV, the mean ε₂ of the transitions between bands has local peaks of 5.7 at 3.1 eV and 10 at 6.6 eV. It is already over 1 at 0.3 eV, the lowest energy that is looked at, so no onset is given. But it falls under 1 higher up. Counting only energies below 5 eV, it stays there longest from 1.46 eV, and that stretch ends at 2.24 eV.", "At 633 nm, depending on the polarisation, it reflects 22% across c and 19% along c, a contrast of 3 points.", "Between 0.5 and 5 eV, a small sphere of it in water absorbs with its most prominent peak at 3.60 eV, where its cross-section for each volume is 19 μm² per μm³ and ε is 4.1 + 5.7i for the polarisation that absorbs most. The sphere's plasmon needs ε₁ near −3.5 and a small ε₂.", "From 6.33 eV to 6.97 eV, ε₁ is negative for one polarisation and positive for another, and that is the widest of several such stretches. But to count as hyperbolic it has to be larger in size than ε₂ in both, and no such range is 0.05 eV wide. Within that stretch it comes nearest at 6.68 eV, where ε is −2.8 + 7.8i across c and 5.4 + 14i along c.", "The remaining notes are on the crystal's structure and ground state.", "The magnetic order is undecided, since a rougher run with opposed spins, which are slight within the atomic spheres, ended near or below parallel spins and wasn't followed up."]}, "run_times": {"this_property": ["r²SCAN single point with independent-particle optics (13 atoms, 8×8×8 k-mesh, 142 bands, k·p interpolation between the k-points, spin-polarised): 46 s on 16 vCPUs (AMD EPYC)."]}}